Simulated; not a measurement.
{"formula": "SbSe2", "space_group": "C2/m", "property": "point defect", "of": {"defect": "Sb vacancy"}, "method": {"name": "r²SCAN+rVV10 supercell at one k-point, searched from several starting structures in PBEsol, corrected for its size, and set against HSE06's band edges", "program": "VASP 6.6.1, with our DFT code for the band edges and the permittivity, and pydefect 0.10.1 for the correction"}, "notes": ["Charges from +3 to −3 were calculated, in a supercell of 48 atoms whose images lie 11.3 Å apart. There, at one mean-value k-point, away from Γ, VASP relaxed 22 defect structures with PBEsol, and then, with r²SCAN+rVV10, the best at each charge that the defect held. A relaxation stops, often at its first step in the second functional, once it is predicted to gain under 4 meV more in the first or 8 meV in the second, and that gain is counted. One that runs out of steps may have up to 50 meV left. The size correction (after Kumagai and Oba) uses a static permittivity of 9 to over 200 by axis.", "The remaining notes are on the crystal's structure and ground state.", "Without spin–orbit coupling, a narrow gap in r²SCAN+rVV10 of a compound of Sb, Te, Hg or Tl can be too wide as well as too narrow."], "caution": "Some of these results are doubtful; see the notes after them.", "structure": {"cell": {"a": 11.287, "b": 4.031, "c": 7.951, "beta": 109.73}, "sites": [["Sb", "4i", 0.1056, 0, 0.3264], ["Se", "4i", 0.3463, 0, 0.3961], ["Se", "4i", 0.389, 0, 0.927]], "relaxed_in": "r²SCAN+rVV10", "starting_structure": "a calculated one from the Alexandria database"}, "values": {"host_band_gap_eV": 1.21, "stable_charges": [1, -3], "transition_levels": [{"charges": "+1/-3", "above_valence_band_eV": 0.54, "below_conduction_band_eV": 0.67}], "formation_energy_with_fermi_level_at_valence_band_top_eV": {"+3": 0.36, "+1": 0.35, "-1": 1.75, "-3": 2.52}, "formation_energy_with_fermi_level_in_mid_gap_eV": 0.71, "growth_for_these_energies": {"favours_the_defect": "most", "chemical_potentials_from_elements_at_0_K_eV": {"Sb": -0.72}, "in_equilibrium_with": ["the phases into which the crystal would decompose, in its place", "elemental Se", "solid Sb₂Se₃ from the Materials Project"]}}, "ground_state": {"method": "r²SCAN+rVV10", "program": "our DFT code", "energy_above_hull_meV_per_atom": 10, "magnetic_order": "none"}, "notes_on_the_results": {"notes": ["Aligned by the mean electrostatic potential, HSE06's valence-band top lies 0.18 eV below r²SCAN+rVV10's, and its conduction-band bottom 0.14 eV above r²SCAN+rVV10's, whose gap is 0.89 eV with the supercell's settings. These values leave out spin–orbit coupling, which narrows the ground state's gap by 0.07 eV. Unless it is said below, a deep level stays put while those edges move, so its depth changes by that edge's shift.", "The level (+1/−3) takes more than one electron at once (negative U), and there the charge 0 lies 0.66 eV higher by a hydrogen-like estimate, −1 lies 0.32 eV higher and −2 lies 0.32 eV higher with its hole self-trapped (and its self-interaction taken out).", "At a charge of +1, one Se atom nearby moves 2.2 Å, into the empty site, and then has 4 Se at 2.58 to 2.78 Å. At a charge of −3, its 5 nearest Se (at first 2.58 to 2.90 Å away) move by up to 0.2 Å outwards and 0.5 Å inwards.", "At a charge of +3 it or the atoms near it can rearrange, but the best such structure that was found misses being stable by 0.02 eV where it comes nearest: one Se atom nearby moves 2.2 Å, into the empty site, and then has 2 Se at 2.40 to 2.43 Å, and 5 atoms have between them formed 3 Se–Se bonds of 2.40 to 2.70 Å.", "These energies put the crystal 9 meV per atom above its competing phases of other formulas, which is within the functional's error, so it is taken as level with them, which narrows the chemical potentials' range or fixes them.", "The following capture's numbers are only for information, and aren't settled, since one of its two states is never stable. At a charge of −2 the defect can capture an electron from the conduction-band bottom, which frees 0.99 eV. The atoms then move, by 5.1 amu^½ Å in mass-weighted distance, and give 0.34 eV to phonons, so the emission peaks at 0.65 eV. Of that relaxation, 0.16 eV is the correction for the cell's size, mostly for the ions' polarisation beyond it. The motion and its forces are only those within the cell. By the forces that set off that motion, the phonons' mean energy is 13 meV, and so the Huang–Rhys factor is 26. That makes the band 0.16 eV wide at half its height in the cold, and 0.32 eV at 300 K. The two states' parabolas cross 0.31 eV up, which is the classical barrier to capture without light. Any error in HSE06's gap passes into these energies. This capture is at the level (−2/−3), 0.22 eV above the valence-band top and 0.99 eV below the conduction-band bottom. That isn't among the levels above, since the state at a charge of −2 misses being stable by 0.32 eV where it comes nearest. In that state the hole traps itself. 30% of its orbital is on one Se, with 20% in all on two more Se nearby. The first Se's bond to Se, of 2.37 Å, shortens by 0.02 Å, and its bond to Sb, of 2.67 Å, lengthens by 0.09 Å. The Se moves 0.24 Å relative to those neighbours.", "With the Fermi level at the valence-band top, the formation energy is 2.30 eV at a charge of −2. By these runs that charge is never stable.", "With the Fermi level less than 0.37 eV below the conduction-band bottom its energy is below zero, so it would form until it had pushed the Fermi level back.", "At a charge of +1 it has in effect become Se on Sb's site beside a vacancy of Se. No barrier to that change was calculated, so a plain vacancy may persist, with other levels. Only the nearest neighbours are listed, so longer bonds may be left out.", "The remaining notes are on the crystal's structure and ground state.", "The crystal lies 10 meV per atom above another structure of this formula, one built by analogy with a form of BiSe₂, in space group C2/m too but with its atoms arranged differently."], "on_the_method": {"known_error": "This sort of defect wasn't checked systematically, but donors' levels deeper than 0.1 eV were 0.4 eV from measured ones on average, and anion vacancies' 0.6 eV; formation energies were 0.5 eV off for Schottky and Frenkel pairs, nearly all in halides, and a like calculation of neutral oxygen vacancies was 0.8 eV off."}}, "run_times": {"this_property": ["Our DFT code, r²SCAN single point, 2 runs (6 atoms): 6 s (60 k-points) and 11 s (240 k-points) on 4 vCPUs (AMD EPYC).", "Our DFT code, r²SCAN single point with band energies, 5 runs (6 atoms, 60 k-points): from 6 s (bands at 11 k-points) to 11 s (bands at 114 k-points) on 4 vCPUs (AMD EPYC), summing to 42 s.", "Our DFT code, HSE06 single point with band energies (6 atoms, 108 k-points, bands at 7 k-points): 2.0 min on 16 vCPUs (AMD EPYC).", "Our DFT code, r²SCAN single point with band energies (6 atoms, 144 k-points, bands at 4 k-points): 7 s on 4 vCPUs (AMD EPYC).", "Our DFT code, r²SCAN DFPT Γ-point phonons, permittivity and Born charges with their ground state (6 atoms, 144 k-points, 450-point k-mesh for the density and further k-points of its own for the field's response): 95 s on 16 vCPUs (AMD EPYC).", "Our DFT code, r²SCAN DFPT Γ-point phonons with their ground state (6 atoms, 576 k-points): 47 s on 16 vCPUs (AMD EPYC).", "pydefect, finite-size charge corrections, 31 runs: 2 to 6 s each on 4 vCPUs (AMD EPYC), summing to 1.9 min.", "Its runs, timed or not, include those on the perfect crystal, and any on an element, but not those behind its hull of competing phases."]}}